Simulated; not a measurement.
{"molecule": "In(OH)2", "what": "The cross section and rate for the ionisation of dihydroxoindium by electrons, with its polarisability, in the gas", "formula": "H2InO2", "ligands": {"OH": "hydroxo"}, "about": "Each species is calculated as one molecule in vacuum, in its lowest form found. Molecules are chosen to fill series, and some have never been made.", "series": ["The ions of M(OH)2, in the gas", "The ions of In(OH)X, in the gas", "The ions of InX2, in the gas", "The ions of InH₂₋ₙ(OH)ₙ, in the gas", "The ions of InMe₂₋ₙ(OH)ₙ, in the gas", "The ions of InF₂₋ₙ(OH)ₙ, in the gas", "The ions of InCl₂₋ₙ(OH)ₙ, in the gas", "The ions of In(OH)ₙ, in the gas"], "method": {"structure": "The lowest form found of the neutral, a doublet, from starts that the learned potential OrbMol-v2 proposed. It was relaxed in ωB97X-D3(BJ), in PySCF.", "cross_section": "The binary-encounter-Bethe (BEB) model of Kim and Rudd (Phys. Rev. A 50, 3954), a formula with no fitted constant, on the binding and kinetic energies of Hartree–Fock orbitals from PySCF 2.15.1. Those are in def2-TZVP. The level with the largest share (98%) of the orbital that ωB97X-D3(BJ)'s ion lacks is moved to ωB97M-V's vertical ionisation energy, as is any that lies above that, and the others keep Hartree–Fock's energies, which are often too deep. The rates depend strongly on those levels, so they're rougher than the peak. It's the total over all the ions that a collision gives, but leaves out excitation followed by autoionisation. Orbitals of like energies are listed together. Atoms beyond Ne have that basis uncontracted, and SBKJC core potentials, after Huo and Kim (Chem. Phys. Lett. 319, 576). Ionisation from those cores is left out.", "on_G₀W₀'s_levels": "The same sum, on ωB97X-D3(BJ)'s orbitals in that basis, with their binding energies from PySCF's G₀W₀ (density-fitted, by analytic continuation), and with no level moved. Each estimates a band of the photoelectron spectrum, without spin–orbit coupling, though beyond about 20 eV a real band often breaks up into satellites. Levels that DFT puts deeper than 40 eV only keep DFT's energies, and are marked so. A level's make-up is Löwdin's, in the free atoms' orbitals. Each spin has levels of its own, which only roughly stand for the ion's multiplets.", "dipole_and_polarisability": "ωB97M-V without its VV10 term, in PySCF, with all electrons in x2c-TZVPPall and diffuse functions. The polarisability is the electronic part alone, from the dipole in small static fields."}, "checks_against_measurements": ["On 13 measured peak cross sections of main-group molecules (etchants, CO2 and halides of Si, Ga, Ge and Sn), BEB on Hartree–Fock's levels is off by a mean of 1.54 Å² (20.6%), and it misses the limits that were set beforehand (20% in values, 50% in their differences, and 85% of those with the right sign). Its mean signed error is -9.8%, and its largest is 3.71 Å². Its differences between related molecules are 38% off, and 10 of the 11 that are clearly not zero have the right sign. On those 13, BEB on G₀W₀'s levels is off by 22.7%, and misses the limits too. On 7 more (alcohols, oxides of nitrogen and C2H2), which are too few to judge, the two are off by 12.5% and 20.6%, or 16.1% and 19.5% with a rough value for SiMe4.", "The rates, and the cross sections away from the peak, aren't checked.", "On 240 measured photoelectron bands up to 20 eV, of 50 small closed-shell molecules with no metal (matched in order), G₀W₀ is off by a mean of 0.24 eV (1.6%) and at most 1.0 eV, which passes the limit of 3% that was set beforehand. On 58 measured first bands of closed shells, many with heavy atoms, G₀W₀ is off by a mean of 0.15 eV (1.3%) and at most 0.5 eV, which passes the limit of 3% that was set beforehand. Radicals' aren't checked.", "On 16 measured polarisabilities (of hydrides, halides, three metallocenes and OsO4), ωB97M-V is off by a mean of 0.31 Å³ (3.6%), which passes the limit of 6% that was set beforehand, as do its trends. It had no case like this one, so this counts as unchecked."], "vertical_ionisation_energy_eV": {"ωB97M-V": 8.63, "PBE0-D3(BJ)": 8.61, "r²SCAN-D4": 8.6, "B2GP-PLYP-D3(BJ)": 8.55, "CCSD(T)": 8.51}, "Hartree–Fock_orbitals_[binding_eV,kinetic_eV,electrons]": [[9.1, 30.2, 1, "moved to the ionisation energy"], [12.1, 55.4, 1], [12.6, 60.2, 2], [13.0, 54.8, 3], [13.8, 60.1, 1], [14.6, 52.4, 1], [16.3, 57.6, 2], [17.5, 48.4, 2], [28.2, 121.8, 10], [34.7, 73.0, 3], [35.1, 73.1, 1], [97.7, 89.6, 6], [145.0, 59.7, 2], [558.5, 794.5, 4]], "BEB_cross_section_Å²": {"10 eV": 0.135, "12 eV": 0.33, "15 eV": 0.975, "20 eV": 2.37, "30 eV": 4.42, "50 eV": 6.57, "70 eV": 7.31, "100 eV": 7.46, "200 eV": 6.47, "500 eV": 4.14, "1000 eV": 2.61}, "its_peak": {"eV": 92, "Å²": 7.48}, "BEB_rate_coefficient_for_Maxwellian_electrons_m³_per_s": {"kT = 2 eV": {"value": 2e-16, "with_the_methods'_highest_and_lowest_ionisation_energies": [2e-16, 2.1e-16]}, "kT = 3 eV": {"value": 1.4e-15, "with_the_methods'_highest_and_lowest_ionisation_energies": [1.4e-15, 1.5e-15]}, "kT = 5 eV": {"value": 8.9e-15, "with_the_methods'_highest_and_lowest_ionisation_energies": [8.9e-15, 9e-15]}, "kT = 10 eV": {"value": 4.6e-14, "with_the_methods'_highest_and_lowest_ionisation_energies": [4.6e-14, 4.6e-14]}}, "on_G₀W₀'s_levels": {"G₀W₀_levels_[binding_eV,kinetic_eV,electrons,make-up]": [[8.6, 38.5, 1, "44% In 5s, 34% O 2p"], [11.0, 60.2, 3, "96% O 2p"], [11.4, 56.3, 2, "91% O 2p"], [12.1, 60.6, 1, "92% O 2p"], [12.2, 51.1, 1, "68% O 2p, 20% In 5s"], [13.0, 50.5, 1, "64% O 2p, 20% In 5s"], [15.1, 61.3, 2, "71% O 2p"], [16.3, 48.4, 2, "67% O 2p"], [24.8, 119.8, 8, "96% In 4d"], [25.1, 120.8, 2, "99% In 4d"], [29.8, 73.6, 4, "72% O 2s"], [85.3, 89.8, 6, "100% In 4p", "DFT's"], [128.4, 60.5, 2, "100% In 4s", "DFT's"], [522.3, 793.9, 4, "100% O 1s", "DFT's"]], "BEB_cross_section_Å²": {"10 eV": 0.115, "12 eV": 0.424, "15 eV": 1.39, "20 eV": 3.06, "30 eV": 5.4, "50 eV": 7.81, "70 eV": 8.57, "100 eV": 8.68, "200 eV": 7.45, "500 eV": 4.72, "1000 eV": 2.96}, "its_peak": {"eV": 90, "Å²": 8.71}, "BEB_rate_coefficient_for_Maxwellian_electrons_m³_per_s": {"kT = 2 eV": 2.5e-16, "kT = 3 eV": 1.9e-15, "kT = 5 eV": 1.1e-14, "kT = 10 eV": 5.7e-14}, "agreement": "Its first level, at 8.63 eV, is within 1% of ωB97M-V's vertical ionisation energy. Its peak is 16% above that on Hartree–Fock's levels, and its rate at kT = 3 eV is 30% above theirs."}, "in_ωB97M-V": {"dipole_moment_D": 3.65, "mean_polarisability_Å³": 7.88}, "atoms_in_ωB97X-D3(BJ)_Å": "In 0.000 0.000 0.000; O 0.111 1.451 -1.370; H 1.007 1.630 -1.670; O -1.854 -0.323 0.674; H -1.909 -1.028 1.325", "run_times": ["ωB97X-D3(BJ) relaxations of a neutral species, with its vibrations, and its single points in four functionals and with spin–orbit coupling, and its ions at that structure, its Hartree–Fock orbitals and its dipole in small fields, in PySCF (5 atoms): 179 s on 4 vCPUs (Intel Xeon).", "ωB97X-D3(BJ) single points of a neutral and its cation, with the neutral's Hartree–Fock orbitals and G0W0 levels, in PySCF (5 atoms): 19 s on 4 vCPUs (AMD EPYC)."]}